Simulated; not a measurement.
{"formula": "V3SCl7", "space_group": "Cm", "property": "orbital make-up of the electronic states", "method": {"name": "r²SCAN+U+rVV10 (U = 1 eV on V), with Löwdin's projections of the states", "program": "our DFT code", "known_error": "In our tests on eleven compounds of Cr to Ni, VASP's U, which acts on other orbitals than our DFT code's, gave the d states 1 to 9 points more of the valence edge, in one made the lowest empty state another band's, and moved the d states' centre up by up to 0.4 eV and the anion's p down by up to 0.6 in the five where those were compared, while another choice of orbitals often changes a share by 10 to 60% of itself."}, "notes": ["Our DFT code projects the states on free atoms' orbitals, made orthogonal by Löwdin's method, and our own script averages over energy, so counts and shares are approximate.", "A shell's centre is the mean energy of the middle 80% of its filled states, over all its element's atoms, and its marks are the means around their 10% and 90% points. Its count includes its share of the bonds, so a formally empty shell has one too.", "Energies are from the valence-band top, and states are counted down to −17 eV. A shell may have gaps between its marks, so its centre is a mean and needn't be a level. Weight in a distant band can pull a mark far out, and the centre too.", "The U lowers the filled states of the shell that it acts on and raises the empty ones, so these figures depend on its size.", "The shares of the highest filled and the lowest empty state are means over any states that are degenerate with them. Those within 0.3 eV can differ, since a flatter band nearby can outweigh that state.", "The rest of the states lies in shells that aren't named, such as most elements' outer s, or in no orbital, as between the atoms. Most metals' empty p shells aren't projected on, so their neighbours' counts and shares take in part of that weight.", "The remaining notes are on the crystal's structure and ground state.", "In our tests on five chlorides and bromides, the gap in r²SCAN with a U was up to 1.5 eV too narrow.", "r²SCAN+U+rVV10 can choose the wrong magnetic order, or give one to a crystal that really has none.", "With a U, an order of the d orbitals can distort a crystal far more than it really does."], "caution": "The crystal's structure or ground state is in some doubt; see the notes after the results.", "structure": {"cell": {"a": 12.144, "b": 6.902, "c": 5.75, "beta": 90.56}, "sites": [["V", "2a", 0, 0, 0], ["V", "4b", 0.2432, 0.2386, 0.9935], ["S", "2a", 0.1629, 0, 0.7597], ["Cl", "2a", 0.3237, 0, 0.2411], ["Cl", "2a", 0.6653, 0, 0.7736], ["Cl", "2a", 0.8286, 0, 0.2412], ["Cl", "4b", 0.0815, 0.242, 0.2354], ["Cl", "4b", 0.4111, 0.2568, 0.775]], "relaxed_in": "r²SCAN+U+rVV10 (U = 1 eV on V)", "starting_structure": "a calculated one from the Alexandria database"}, "values": {"filled_shells": {"V 3d": {"electrons_per_atom": 3.4, "centre_eV": -1.99, "lower_mark_eV": -5.2, "upper_mark_eV": -0.2}, "S 3p": {"electrons_per_atom": 4.6, "centre_eV": -2.01, "lower_mark_eV": -4.2, "upper_mark_eV": -0.5}, "Cl 3p": {"electrons_per_atom": 5.4, "centre_eV": -3.08, "lower_mark_eV": -4.6, "upper_mark_eV": -1.4}}, "shares_within_0.3_eV_of_the_valence_band_top_percent": {"V 3d": 62, "Cl 3p": 22, "S 3p": 15, "the rest": 2}, "shares_within_0.3_eV_of_the_conduction_band_bottom_percent": {"V 3d": 86, "Cl 3p": 10, "S 3p": 3, "the rest": 1}, "shares_of_the_highest_filled_state_percent": {"V 3d": 57, "Cl 3p": 22, "S 3p": 19, "the rest": 2}, "shares_of_the_lowest_empty_state_percent": {"V 3d": 84, "Cl 3p": 10, "S 3p": 4, "the rest": 2}}, "ground_state": {"method": "r²SCAN+U+rVV10", "program": "our DFT code", "energy_above_hull_meV_per_atom": 29, "magnetic_order": "antiferromagnetic"}, "notes_on_the_results": {"notes": ["The remaining notes are on the crystal's structure and ground state.", "The crystal's relaxation began in space group P3m1 with 11 atoms in the primitive cell, and didn't keep that symmetry.", "The electrons with a U may settle in several states, and this is the lowest that a search found in this cell."]}, "run_times": {"this_property": ["Our DFT code, r²SCAN+U+rVV10 single point with density of states (22 atoms, 36 k-points, 441-point k-mesh for the density of states, spin-polarised): 12 min on 16 vCPUs (Intel Xeon)."]}}